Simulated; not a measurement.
{"formula": "Mn4CuAl5", "space_group": "P4/mmm", "property": "relaxed structure and formation energy", "method": {"name": "r²SCAN", "program": "dft", "known_error": "On magnetic metals in our tests, it missed measured formation enthalpies by 0.08 eV per atom and volumes by 2% on average. Its competing phases and elements may have used any of our builds. Put on one zero, their energies agreed within 0.13 meV per atom in nine of ten, but about one magnetic run in fifty ended in another state."}, "notes": ["A learned potential took the relaxation's first steps, and DFT finished it. No distortion of lower symmetry was looked for, except any that an order of spins or orbitals brings, so the crystal may be unstable against one.", "The hull is built from a list of measured and predicted phases of these elements, in the same method. Most of those were relaxed by a learned potential and then loosely by DFT, which in a few left the potential's cell as it was.", "In our tests the cohesive energies of 22 transition metals missed by 0.4 eV per atom on average, and a compound carries its elements' errors in proportion.", "The states at the Fermi level are averaged over about 0.1 eV.", "A label such as Mn1 counts that element's sites, in the structure's order.", "The formation energy is relative to antiferromagnetic δ-Mn (lower in r²SCAN than its usual form), fcc Cu and fcc Al.", "Our list of phases has no other structure of this formula, so none was compared.", "r²SCAN can give a metal moments that are too large, or that the real one lacks, and can choose the wrong order.", "r²SCAN's large moments on Mn made several metals' volumes over 5% too large in our tests."], "values": {"formation_energy_eV_per_atom": -0.307, "energy_above_hull_meV_per_atom": 1, "cohesive_energy_eV_per_atom": 3.78, "band_gap_eV": 0.0, "states_at_fermi_level_per_eV_per_atom": 0.31, "unenhanced_sommerfeld_coefficient_mJ_per_K2_per_mol_of_atoms": 0.73, "density_g_per_cm3": 5.08, "volume_Å3_per_atom": 13.67, "magnetic_order": "antiferromagnetic", "kind_of_order_is_decided_in_this_method": true, "net_moment_μB_per_formula_unit": 0.0, "dimensions_of_bonding": 3, "is_polar": false, "nearest_neighbours_Å": {"Cu–Al": 2.58, "Mn–Al": 2.64}, "neighbours": {"Mn1": "8 Al (4 at 2.64 and 4 at 2.66 Å) and 4 Mn at 2.79 Å [cuboctahedron]", "Mn2": "8 Al at 2.66 Å and 4 Mn at 2.79 Å [cuboctahedron]", "Cu": "8 Al at 2.58 Å and 4 Cu at 2.79 Å [cuboctahedron]", "Al1": "8 Mn at 2.66 Å and 4 Al at 2.79 Å [cuboctahedron]", "Al2": "4 Cu at 2.58 Å, 4 Mn at 2.64 Å and 4 Al at 2.79 Å [cuboctahedron]", "Al3": "8 Mn at 2.66 Å and 4 Al at 2.79 Å [cuboctahedron]"}, "shortest_distances_of_other_pairs_Å": {"Mn–Cu": 3.41}, "lowest_mixture_of_other_formulas": [{"formula": "MnAl", "space_group": "P4/mmm", "share_of_atoms": 0.6, "formation_energy_eV_per_atom": -0.324, "structure_is_from": "the Materials Project"}, {"formula": "MnCuAl2", "space_group": "P4/mmm", "share_of_atoms": 0.4, "formation_energy_eV_per_atom": -0.283, "structure_is_from": "the Materials Project"}], "energy_above_that_mixture_meV_per_atom": 1}, "structure": {"cell": {"a": 2.793, "c": 17.518}, "sites": [["Mn", "2g", 0, 0, 0.1949], ["Mn", "2g", 0, 0, 0.3985], ["Cu", "1a", 0, 0, 0], ["Al", "1d", 0.5, 0.5, 0.5], ["Al", "2h", 0.5, 0.5, 0.0946], ["Al", "2h", 0.5, 0.5, 0.2967]], "relaxed_in": "r²SCAN", "before_relaxation": {"source": "a calculated one from the Alexandria database", "space_group": "P4/mmm", "cell": {"a": 2.785, "c": 17.1}, "sites": [["Mn", "2g", 0, 0, 0.1979], ["Mn", "2g", 0, 0, 0.3981], ["Cu", "1a", 0, 0, 0], ["Al", "1d", 0.5, 0.5, 0.5], ["Al", "2h", 0.5, 0.5, 0.1012], ["Al", "2h", 0.5, 0.5, 0.2976]]}}, "notes_on_the_results": {"notes": ["The relaxed crystal is itself among the listed phases, one from Alexandria."]}, "run_times": {"relaxation_and_ground_state": ["The learned potential PET-OMat, first guess at the structure, which DFT may not use (10 atoms): 8 s on 4 vCPUs (AMD EPYC).", "r²SCAN single point, 18 runs: from 8 s (10 atoms, 324 k-points, spin-polarised, light settings) to 34 s (20 atoms, 128 k-points, spin-polarised, light settings) on 4 vCPUs (AMD EPYC), summing to 5.0 min.", "r²SCAN single point, 13 runs (spin-polarised): from 10 s to 17 s (both of those: 20 atoms, 162 k-points, light settings) on 16 vCPUs (AMD EPYC), summing to 2.9 min.", "r²SCAN relaxation, 5 runs (spin-polarised): from 11 s (20 atoms, 243 k-points, 2 steps) to 25 s (20 atoms, 200 k-points, 10 steps) on 16 vCPUs (AMD EPYC), summing to 85 s.", "r²SCAN single point, 2 runs (20 atoms, spin-polarised, light settings): 35 s (128 k-points) and 64 s (121 k-points) on 4 vCPUs (AMD EPYC).", "r²SCAN single point with band energies (10 atoms, 676 k-points, bands at 198 k-points, spin-polarised): 25 s on 16 vCPUs (AMD EPYC).", "Together these used 1.7 vCPU-hours."]}}